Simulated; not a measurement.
{"material": "amorphous SiO₂/largely crystalline HfO₂ with an oxide layer of 75% In and 25% V", "family": "dipole layers between amorphous silica and largely crystalline hafnia", "design": {"dopant": "In", "codopant": "V", "share": 25}, "added_cations_1e14_per_cm2": {"In": 5.44, "V": 1.81}, "method": "Learned potentials made this structure. NEP89 quenched the two films, and PET-MAD relaxed them, and then, with every mass set to 25 u, melted the middle of the stack at 5000 K, held it at 3200 K for 4.5 ps, cooled it to 1400 K in 9 ps and then to 100 K, and relaxed it. r²SCAN at 500 eV (PAW, Γ point, dipole correction) then relaxed it for up to 12 steps, towards 0.12 eV/Å. Atoms tagged 0 stayed where the potentials put them, and those tagged 2 moved as one body. The undoped stacks' and crystalline oxides' values were calculated beforehand in the DFT code, with the same PAW files. A threshold shift is the vacuum step of a blank, which is the same stack with a layer of HfO₂, less this stack's.", "check_against_measurements": "This method missed its check: for six elements, differences between mean shifts were 0.32 V off, where 0.25 was allowed and predicting no change gives 0.44. That supports a large change's direction, and not its size. The other quantities are unchecked. No measured shift was compared for In. No measured shift was compared for V.", "limits": "There is no silicon channel, gate metal or fixed charge, and the layer was put at the interface by hand. The potentials have no explicit long-range electrostatics. PET-MAD's energies favour large dipoles more than r²SCAN's do, so it probably exaggerates differences between layers. The slab's free faces can set its gap. The melt's height is fixed by an assumed volume for each oxide, which the added thickness mostly repeats.", "note": "This is one small glass. Its step scatters from glass to glass by 0.6 to 1.2 V, depending on the layer, so only the mean of many is a prediction. A state's shares are as the DFT code divides it among the atoms, and another division would give other shares.", "zero_of_the_shifts": "The blank only adds HfO₂ to HfO₂, which should shift nothing, yet its vacuum step lies 0.26 ± 0.05 V from that of the stack with no layer, for an unknown cause. So the zero of these shifts is unsure by about that much, and those from the blank were mostly more negative than the measured ones. This layer's mean shift is negative from the blank and positive from the stack with no layer, so the calculation doesn't show which way it moves a threshold.", "threshold_shift_of_all_cells_V": {"mean": -0.093, "standard_error": 0.066, "cells": 123, "mean_from_the_stack_with_no_layer": 0.174}, "r2SCAN": {"vacuum_step_hafnia_less_silica_eV": -1.611, "slab_gap_eV": 1.636, "highest_filled_state_shares": {"O": 0.95, "Si": 0.04, "Hf": 0.0, "V": 0.0, "In": 0.01}, "lowest_empty_state_shares": {"O": 0.24, "Si": 0.0, "Hf": 0.03, "V": 0.71, "In": 0.01}, "threshold_shift_V": 0.322, "largest_force_left_eV_per_angstrom": 0.084, "dopants": {"In": {"effective_coordination_number": 4.03, "oxygen_bond_angstrom": 2.054, "share_of_its_oxygens_on_Si": 0.39, "share_of_its_oxygens_on_Hf": 0.61}, "V": {"effective_coordination_number": 4.1, "oxygen_bond_angstrom": 1.745, "share_of_its_oxygens_on_Si": 0.11, "share_of_its_oxygens_on_Hf": 0.89}}, "Si_O_Si_bridges": 42, "oxygens_on_one_Si": 12, "O_O_bonds": 0}, "structure_from_the_learned_potentials": {"cell_angstrom": [10.5, 10.5, 29.0], "elements": "O O O Si O Si Si Si Si O O O Si O O Si O O Si O Si O O Si O Si O Si O Si O O O O O Si O O Si O Si O O O O O O Si O O O O O O O Si O Si Si Si Si O Si O O O O O Si O O O O Hf O Hf Hf O O O O O O O O O Hf Hf O O O Hf O Hf O O O O Hf O Hf O O O Hf O Hf Hf O O O O Hf Hf Hf O Hf Hf O Hf O O O Hf Hf Hf O O O Hf O Hf O O O O O O O O Hf O O O O V In In In O O O O O O In O O In In O O O O O V", "tags": "1010011110010111110000110000100011111101010100100001000111101011010101002212212212222111212111222221221121112122122111121111221212211121211112221111111111111111111111", "positions_angstrom": [[2.587, 5.356, 10.327], [8.64, 5.703, 7.434], [2.385, 9.92, 9.101], [5.654, 4.928, 6.624], [6.681, 10.021, 8.734], [6.177, 1.054, 9.022], [2.743, 6.681, 14.505], [2.623, 6.549, 11.445], [1.541, 4.826, 9.176], [6.353, 4.644, 8.071], [8.553, 8.902, 7.316], [1.173, 2.002, 12.446], [1.719, 0.686, 8.415], [9.72, 2.296, 14.304], [9.19, 5.909, 11.449], [0.507, 2.971, 13.604], [4.828, 0.88, 9.948], [0.658, 9.921, 12.106], [2.967, 1.622, 5.846], [2.766, 3.223, 5.535], [8.082, 9.222, 8.813], [2.188, 3.916, 7.904], [8.146, 7.757, 9.56], [1.498, 0.706, 11.525], [8.873, 7.211, 5.287], [7.969, 4.474, 8.281], [9.904, 9.843, 5.275], [2.728, 4.519, 6.489], [0.355, 4.121, 10.02], [0.227, 0.651, 5.816], [0.451, 7.987, 6.657], [4.494, 1.259, 5.353], [9.281, 3.017, 11.674], [9.153, 10.166, 9.57], [8.264, 4.424, 9.804], [0.262, 8.312, 12.186], [1.081, 1.254, 9.951], [6.761, 7.162, 11.646], [8.563, 2.838, 5.893], [3.04, 0.282, 11.704], [8.208, 5.837, 5.863], [7.21, 1.933, 9.813], [2.876, 1.287, 7.44], [1.651, 3.045, 14.781], [8.455, 3.114, 7.507], [5.592, 3.574, 5.759], [4.231, 6.224, 15.158], [9.53, 8.482, 6.103], [0.432, 0.506, 7.432], [6.58, 5.996, 5.816], [1.726, 0.815, 5.154], [1.343, 7.539, 11.226], [4.114, 5.325, 6.75], [0.811, 6.047, 8.443], [7.326, 1.817, 5.478], [8.306, 7.251, 11.09], [0.23, 7.354, 13.518], [4.644, 0.382, 11.49], [5.477, 7.926, 11.0], [1.43, 6.865, 7.191], [0.15, 5.867, 14.238], [1.761, 5.754, 6.04], [9.479, 4.407, 10.87], [2.731, 6.084, 12.99], [8.563, 4.352, 5.208], [3.994, 7.371, 11.298], [5.712, 1.647, 7.592], [1.492, 5.9, 15.206], [5.797, 2.002, 6.021], [5.53, 7.862, 9.39], [2.737, 7.598, 7.821], [9.898, 2.016, 5.512], [8.222, 3.029, 22.033], [9.696, 10.028, 23.417], [3.325, 7.129, 17.462], [9.698, 3.028, 23.417], [1.859, 8.278, 22.314], [9.645, 0.28, 18.735], [0.492, 4.776, 23.785], [2.972, 6.528, 22.03], [9.737, 4.168, 19.562], [5.693, 6.53, 21.836], [8.551, 1.279, 23.846], [3.3, 4.778, 23.844], [8.22, 6.531, 22.034], [9.571, 7.873, 16.164], [4.297, 3.226, 19.892], [2.763, 6.603, 19.464], [0.491, 8.278, 23.788], [4.338, 3.027, 15.791], [5.692, 10.028, 21.836], [8.085, 9.922, 19.66], [7.062, 8.223, 20.264], [0.887, 9.917, 19.509], [0.445, 3.027, 21.829], [5.74, 1.278, 23.793], [2.974, 3.028, 22.029], [8.551, 8.28, 23.846], [4.446, 3.027, 23.42], [1.371, 1.296, 20.18], [7.109, 1.279, 22.321], [3.299, 1.279, 23.843], [6.092, 10.24, 18.528], [9.189, 8.395, 11.81], [7.111, 4.779, 22.32], [2.9, 0.725, 15.769], [6.059, 6.526, 19.667], [4.516, 9.977, 19.746], [0.443, 10.027, 21.83], [7.065, 4.861, 20.262], [0.443, 6.528, 21.831], [8.552, 4.781, 23.845], [9.808, 6.443, 19.684], [7.107, 8.279, 22.323], [1.861, 4.776, 22.314], [8.029, 8.946, 17.827], [7.946, 6.332, 16.357], [6.202, 3.022, 16.645], [0.633, 2.505, 17.459], [4.443, 10.028, 23.42], [1.881, 8.266, 20.27], [5.41, 9.45, 11.602], [1.974, 4.7, 20.251], [2.46, 2.553, 16.464], [1.86, 1.278, 22.313], [9.696, 6.528, 23.417], [4.73, 9.035, 16.494], [5.74, 4.777, 23.79], [6.953, 4.651, 15.978], [4.444, 6.527, 23.42], [5.695, 3.027, 21.835], [6.603, 9.774, 16.595], [9.732, 8.496, 19.852], [6.704, 7.852, 15.749], [3.298, 8.278, 23.842], [8.001, 2.442, 17.45], [0.491, 1.279, 23.785], [7.495, 1.27, 20.268], [2.673, 8.267, 14.752], [6.174, 1.062, 15.731], [0.95, 3.128, 19.459], [2.971, 10.028, 22.03], [8.22, 10.029, 22.033], [5.739, 8.278, 23.795], [4.384, 5.321, 19.732], [9.556, 9.286, 16.961], [2.624, 9.284, 16.554], [3.946, 8.805, 8.711], [4.46, 1.302, 14.504], [0.886, 6.419, 18.647], [8.81, 10.441, 15.913], [8.332, 6.304, 18.335], [0.759, 9.482, 17.398], [9.32, 5.615, 15.092], [0.304, 4.569, 13.199], [7.913, 3.128, 19.452], [5.755, 3.13, 18.566], [4.207, 1.326, 20.316], [9.538, 1.976, 16.251], [9.112, 1.493, 10.332], [4.449, 7.897, 19.762], [2.878, 10.044, 18.599], [2.884, 3.112, 18.428], [5.79, 6.389, 17.602], [5.182, 1.345, 12.667], [4.773, 7.191, 16.497]]}, "structure_after_r2SCAN": {"cell_angstrom": [10.5, 10.5, 29.0], "elements": "O O O Si O Si Si Si Si O O O Si O O Si O O Si O Si O O Si O Si O Si O Si O O O O O Si O O Si O Si O O O O O O Si O O O O O O O Si O Si Si Si Si O Si O O O O O Si O O O O Hf O Hf Hf O O O O O O O O O Hf Hf O O O Hf O Hf O O O O Hf O Hf O O O Hf O Hf Hf O O O O Hf Hf Hf O Hf Hf O Hf O O O Hf Hf Hf O O O Hf O Hf O O O O O O O O Hf O O O O V In In In O O O O O O In O O In In O O O O O V", "tags": "1010011110010111110000110000100011111101010100100001000111101011010101002212212212222111212111222221221121112122122111121111221212211121211112221111111111111111111111", "positions_angstrom": [[2.667, 5.354, 10.254], [8.64, 5.703, 7.434], [2.412, 9.917, 9.083], [5.654, 4.928, 6.624], [6.681, 10.021, 8.734], [6.184, 1.056, 9.009], [3.016, 6.644, 14.385], [2.709, 6.548, 11.357], [1.564, 4.83, 9.162], [6.353, 4.644, 8.071], [8.553, 8.902, 7.316], [1.298, 1.96, 12.394], [1.719, 0.686, 8.415], [9.9, 2.304, 14.248], [9.217, 5.882, 11.464], [0.705, 2.946, 13.557], [4.819, 0.874, 9.896], [0.733, 9.869, 12.087], [2.967, 1.622, 5.846], [2.766, 3.223, 5.535], [8.082, 9.222, 8.813], [2.188, 3.916, 7.904], [8.2, 7.768, 9.582], [1.574, 0.646, 11.488], [8.873, 7.211, 5.287], [7.969, 4.474, 8.281], [9.904, 9.843, 5.275], [2.728, 4.519, 6.489], [0.403, 4.129, 10.036], [0.227, 0.651, 5.816], [0.451, 7.987, 6.657], [4.494, 1.259, 5.353], [9.325, 3.008, 11.672], [9.148, 10.167, 9.587], [8.301, 4.413, 9.795], [0.342, 8.262, 12.177], [1.104, 1.228, 9.944], [6.792, 7.153, 11.628], [8.563, 2.838, 5.893], [3.11, 0.201, 11.684], [8.208, 5.837, 5.863], [7.213, 1.92, 9.825], [2.876, 1.287, 7.44], [1.861, 2.979, 14.725], [8.455, 3.114, 7.507], [5.592, 3.574, 5.759], [4.521, 6.192, 15.002], [9.53, 8.482, 6.103], [0.432, 0.506, 7.432], [6.58, 5.996, 5.816], [1.726, 0.815, 5.154], [1.384, 7.481, 11.186], [4.114, 5.325, 6.75], [0.811, 6.047, 8.443], [7.326, 1.817, 5.478], [8.352, 7.236, 11.104], [0.386, 7.296, 13.504], [4.698, 0.362, 11.43], [5.544, 7.932, 10.925], [1.43, 6.865, 7.191], [0.422, 5.804, 14.211], [1.761, 5.754, 6.04], [9.514, 4.392, 10.864], [2.937, 6.045, 12.877], [8.563, 4.352, 5.208], [4.013, 7.468, 11.176], [5.712, 1.647, 7.592], [1.796, 5.858, 15.13], [5.797, 2.002, 6.021], [5.6, 7.838, 9.314], [2.737, 7.598, 7.821], [9.898, 2.016, 5.512], [8.54, 2.914, 21.907], [10.014, 9.913, 23.291], [3.676, 7.104, 17.324], [10.015, 2.913, 23.291], [2.176, 8.163, 22.188], [9.951, 0.147, 18.58], [0.809, 4.661, 23.659], [3.289, 6.413, 21.904], [10.047, 4.08, 19.463], [6.01, 6.415, 21.71], [8.868, 1.164, 23.72], [3.617, 4.663, 23.718], [8.538, 6.416, 21.908], [9.795, 7.814, 15.993], [4.642, 3.116, 19.765], [3.084, 6.513, 19.306], [0.809, 8.164, 23.662], [4.61, 2.984, 15.713], [6.009, 9.913, 21.71], [8.389, 9.798, 19.52], [7.373, 8.112, 20.139], [1.199, 9.801, 19.378], [0.763, 2.912, 21.703], [6.058, 1.163, 23.667], [3.292, 2.913, 21.903], [8.869, 8.165, 23.72], [4.763, 2.912, 23.294], [1.676, 1.173, 20.063], [7.427, 1.164, 22.195], [3.616, 1.164, 23.717], [6.386, 10.14, 18.386], [9.253, 8.345, 11.863], [7.428, 4.664, 22.194], [3.158, 0.674, 15.714], [6.36, 6.419, 19.548], [4.83, 9.876, 19.624], [0.76, 9.912, 21.704], [7.354, 4.742, 20.139], [0.761, 6.414, 21.705], [8.87, 4.666, 23.719], [10.155, 6.333, 19.556], [7.425, 8.165, 22.197], [2.178, 4.662, 22.188], [8.312, 8.835, 17.687], [8.239, 6.242, 16.282], [6.507, 2.937, 16.504], [0.923, 2.413, 17.396], [4.76, 9.913, 23.294], [2.182, 8.146, 20.145], [5.516, 9.456, 11.528], [2.255, 4.624, 20.134], [2.741, 2.507, 16.386], [2.177, 1.164, 22.187], [10.014, 6.414, 23.291], [5.028, 8.976, 16.301], [6.058, 4.663, 23.664], [7.232, 4.581, 15.867], [4.761, 6.412, 23.294], [6.013, 2.912, 21.709], [6.904, 9.702, 16.454], [10.044, 8.386, 19.726], [6.965, 7.754, 15.634], [3.616, 8.163, 23.716], [8.281, 2.336, 17.342], [0.809, 1.164, 23.659], [7.815, 1.158, 20.139], [2.928, 8.229, 14.598], [6.445, 0.984, 15.594], [1.26, 3.023, 19.379], [3.288, 9.914, 21.904], [8.537, 9.914, 21.907], [6.057, 8.163, 23.669], [4.679, 5.218, 19.579], [9.848, 9.202, 16.835], [2.928, 9.196, 16.431], [3.972, 8.783, 8.709], [4.7, 1.26, 14.431], [1.208, 6.32, 18.481], [9.101, 10.376, 15.807], [8.647, 6.196, 18.24], [1.056, 9.322, 17.275], [9.659, 5.465, 15.132], [0.542, 4.539, 13.135], [8.224, 3.026, 19.328], [6.059, 3.028, 18.426], [4.52, 1.216, 20.208], [9.848, 1.889, 16.18], [9.116, 1.49, 10.349], [4.762, 7.795, 19.663], [3.188, 9.927, 18.487], [3.177, 3.008, 18.36], [6.109, 6.311, 17.478], [5.276, 1.353, 12.557], [5.136, 7.131, 16.333]]}, "run_times": ["melt and quench of 2 cells with the learned potential PET-MAD, 64 runs (166 atoms): 2,128 to 5,548 s each on 4 vCPUs (AMD EPYC, Intel Xeon).", "r²SCAN relaxation, 127 runs (166 atoms): 118 to 1,987 s each on 16 vCPUs (AMD EPYC, Intel Xeon).", "HSE06 single point, 4 runs (166 atoms): 522 to 996 s each on 16 vCPUs (AMD EPYC, Intel Xeon)."]}